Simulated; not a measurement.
{"formula": "RbYSe2", "space_group": "P6_3/mmc", "property": "effective masses", "method": {"name": "r²SCAN+rVV10 without spin–orbit coupling or phonons, as the bare bands' conductivity masses, averaged over each edge's carriers at 300 K", "program": "The DFT code and BoltzTraP2 26.3.1", "known_error": "In our tests against HSE06 with spin–orbit coupling, r²SCAN's mean masses were 8% off for the electrons of 12 semiconductors and 13% off for the holes of nine, which were mostly too light."}, "notes": ["A carrier's mass is the harmonic mean over directions.", "The distance to the next band is the least at one k-point, among the states within 0.1 eV of the edge.", "Spin–orbit coupling splits a degenerate valence top, and can make the holes' density-of-states mass lighter.", "The remaining notes are on the crystal's structure and ground state.", "The gap in r²SCAN+rVV10 is typically 20 to 30% too narrow, by our tests."], "structure": {"cell": {"a": 4.195, "c": 15.813}, "sites": [["Rb", "2c", "1/3", "2/3", 0.25], ["Y", "2a", 0, 0, 0], ["Se", "4f", "1/3", "2/3", 0.5989]], "relaxed_in": "r²SCAN+rVV10", "starting_structure": "a calculated one from the Alexandria database"}, "values": {"electron_mass_mₑ": 0.56, "electron_masses_by_direction_mₑ": {"in the ab plane": 0.52, "along c": 0.68}, "electron_density_of_states_mass_mₑ": 1.4, "effective_density_of_conduction_states_at_300_K_per_cm3": 4e+19, "conduction_bottom_at": "M", "distance_to_the_next_conduction_band_eV": 0.2, "hole_mass_mₑ": 0.89, "hole_masses_by_direction_mₑ": {"in the ab plane": 0.6, "along c": 38}, "hole_density_of_states_mass_mₑ": 2.9, "effective_density_of_valence_states_at_300_K_per_cm3": 1.2e+20, "valence_top_at": "Γ", "distance_to_the_next_valence_band_eV": 0.0}, "ground_state": {"method": "r²SCAN+rVV10", "program": "dft", "energy_above_hull_meV_per_atom": 0, "magnetic_order": "none"}, "notes_on_the_results": {"notes": ["Two bands meet at the valence top, to within 5 meV."]}, "run_times": {"this_property": ["r²SCAN+rVV10 single point with band energies, 2 runs (8 atoms, 72 k-points): 10 s (bands at 28 k-points) and 25 s (bands at 68 k-points) on 4 vCPUs (Intel Xeon).", "r²SCAN+rVV10 single point with band energies, 4 runs (8 atoms, 72 k-points): from 6 s (bands at 192 k-points) to 24 s (bands at 320 k-points) on 16 vCPUs (Intel Xeon), summing to 57 s.", "BoltzTraP2, band interpolation and Boltzmann transport (8 atoms, 7 bands, 372 irreducible k-points): 28 s on 4 vCPUs (AMD EPYC).", "Together these used 19 vCPU-minutes."]}}